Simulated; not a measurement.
{"formula": "BeAlSiO4(OH)", "space_group": "P2_1/c", "property": "the electronic and static permittivities, Born charges and optical vibrations at Γ", "method": {"name": "the dielectric response, starting from the crystal as relaxed in r²SCAN+D3", "program": "our DFT code", "run_in": "r²SCAN+D3", "as_run": ["Our DFT code calculated the response to a field and the vibrations at Γ by perturbation theory in r²SCAN+D3, for the relaxed crystal."], "by_quantity": ["birefringence: r²SCAN+D3, of the electrons alone, at long wavelengths; in size", "refractive index: r²SCAN+D3, of the electrons alone, at long wavelengths"], "in_general": "Perturbation theory gives the electronic permittivity and, except in most magnets, the Born charges. Where it can't take the ground state's functional, another stands in. Harmonic vibrations give the ions' part. Against measurements, r²SCAN's electronic permittivity was typically 5% off (HSE06's 2%), at worst 31% high or 66% low, and the top frequency 3%. Across 120 crystals, r²SCAN's static permittivity was typically 4% off below 20, and 21% above. Our DFT code gives the electrons' response and force constants. A repeat uses VASP. Our own scripts take slopes where runs give only forces or Berry phases, impose symmetry and sum rules, find the modes, and apply Gonze and Lee's formulas."}, "notes": ["Our DFT code calculated the response to a field and the vibrations at Γ by perturbation theory in r²SCAN+D3, for the relaxed crystal."], "structure": {"cell": {"a": 4.618, "b": 14.27, "c": 4.765, "beta": 100.22}, "sites": [["Be", "4e", 0.0431, 0.199, 0.3265], ["Al", "4e", 0.4576, 0.5552, 0.2483], ["H", "4e", 0.513, 0.2053, 0.4794], ["Si", "4e", 0.0361, 0.6003, 0.6772], ["O", "4e", 0.0277, 0.7003, 0.8441], ["O", "4e", 0.1512, 0.6227, 0.3783], ["O", "4e", 0.2623, 0.5318, 0.8815], ["O", "4e", 0.2904, 0.0537, 0.8986], ["O", "4e", 0.38, 0.1687, 0.3425]], "relaxed_in": "r²SCAN+D3", "starting_structure": "a measured one from the Crystallography Open Database"}, "values": {"electronic_permittivity": 2.74, "static_permittivity": 6.5, "refractive_index": 1.656, "birefringence": 0.02, "lowest_optical_vibration_at_Γ_in_cm⁻¹": 91, "highest_vibration_at_Γ_without_the_longitudinal_shift_in_cm⁻¹": 3735, "highest_vibration_at_Γ_with_the_longitudinal_shift_in_cm⁻¹": 3735}, "notes_on_the_results": {"notes": ["Electronic permittivity ε∞, with the ions held: 2.73 along b, and from 2.72 to 2.78 in the plane of a and c, with a mean of 2.74. Well below the gap and above the vibrations, the mean gives a refractive index of 1.656, and the birefringence is 0.020.", "Born charges in e, as means over directions, with their range over an element's sites: Be +1.88, Al +3.04, H +0.49, Si +3.21, O −1.83 to −1.42.", "Static permittivity, with the ions free and the cell held: 6.43 along b, and from 5.89 to 7.10 in the plane of a and c, with a mean of 6.47. Of the 3.73 that the ions add to the mean, 0.58 comes from the vibration at 399 cm⁻¹ (kinetic energy 60% O and 33% Al) and 0.30 from that at 446 cm⁻¹ (78% O and 13% Al). The polar vibrations' mean frequency, weighted by what each adds and taken over inverse squares, is 512 cm⁻¹. That leaves out those under 310 cm⁻¹, which together add only 0.05.", "Optical vibrations at Γ, without the longitudinal shift, run from 91 to 3735 cm⁻¹, and number 105. The lowest one's kinetic energy is 55% O, 21% Al and 20% Si, and the highest one's 94% H. With the field that a long polar wave brings, the highest frequency in any direction is 3735 cm⁻¹."]}, "run_times": {"this_calculation": ["Our DFT code, r²SCAN+D3 DFPT Γ-point phonons, permittivity and Born charges with their ground state (36 atoms, 30 k-points, further k-points of its own for the field's response): 59 s on 16 vCPUs (AMD EPYC)."]}}